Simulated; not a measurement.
{"formula": "TiCrSi4", "space_group": "P2", "property": "orbital make-up of the electronic states", "method": {"name": "r²SCAN, with Löwdin's projections of the states", "program": "our DFT code", "known_error": "In our tests on 61 crystals, our DFT code and VASP agreed within 0.05 eV on a centre and 1 point on a share nine times in ten, but another choice of orbitals often changes a share by 10 to 60% of itself, and typically moves a centre by 0.1 eV, or by 0.3 for an early metal's d and 0.7 for a metal's p."}, "notes": ["Our DFT code projects the states on free atoms' orbitals, made orthogonal by Löwdin's method, and our own script averages over energy, so counts and shares are approximate.", "A shell's centre is the mean energy of the middle 80% of its filled states, over all its element's atoms, and its marks are the means around their 10% and 90% points. Its count includes its share of the bonds, so a formally empty shell has one too.", "Energies are from the Fermi level, and states are counted down to −17 eV. A shell may have gaps between its marks, so its centre is a mean and needn't be a level. Weight in a distant band can pull a mark far out, and the centre too.", "Densities of states are of both spins, and are converged to about 5%, except beside narrow peaks and in dips. Those at the Fermi level are averaged over about 0.1 eV, so beside a steep edge they take in its tail.", "The rest of the states lies in shells that aren't named, such as most elements' outer s, or in no orbital, as between the atoms. Most metals' empty p shells aren't projected on, so their neighbours' counts and shares take in part of that weight.", "The remaining notes are on the crystal's structure and ground state.", "r²SCAN puts the magnetic metals Cr, Fe and Co too low in energy beside many of their compounds, so one that has been made can seem unstable, most of all where that element is among its competing phases.", "r²SCAN can give a metal moments that are too large, or that the real one lacks, and can choose the wrong order."], "values": {"filled_shells": {"Ti 3d": {"electrons_per_atom": 3.3, "centre_eV": -2.17, "lower_mark_eV": -6.6, "upper_mark_eV": -0.5}, "Cr 3d": {"electrons_per_atom": 5.5, "centre_eV": -2.19, "lower_mark_eV": -5.6, "upper_mark_eV": -0.6}, "Si 3p": {"electrons_per_atom": 2.7, "centre_eV": -4.7, "lower_mark_eV": -10.1, "upper_mark_eV": -1.5}}, "states_at_the_fermi_level_per_eV_per_atom": 0.33, "mean_states_per_eV_per_atom_in_ranges_from_the_fermi_level": {"−1.5 to 0 eV": 0.48, "−0.3 to 0 eV": 0.32, "0 to 0.3 eV": 0.3, "0 to 1.5 eV": 0.37}, "shares_at_the_fermi_level_percent": {"Cr 3d": 40, "Ti 3d": 36, "Si 3p": 17, "the rest": 7}, "states_at_the_fermi_level_per_eV_per_atom_of_its_element": {"Ti 3d": 0.71, "Cr 3d": 0.8, "Si 3p": 0.084}}, "structure": {"cell": {"a": 4.56, "b": 12.728, "c": 4.575, "beta": 119.59}, "sites": [["Ti", "1a", 0, 0, 0], ["Ti", "1a", 0, 0.4967, 0], ["Ti", "1c", 0.5, 0.6634, 0], ["Cr", "1b", 0, 0.3279, 0.5], ["Cr", "1b", 0, 0.8339, 0.5], ["Cr", "1c", 0.5, 0.165, 0], ["Si", "2e", 0.1743, 0.1662, 0.3432], ["Si", "2e", 0.1787, 0.6677, 0.3427], ["Si", "2e", 0.3353, 0.4937, 0.6559], ["Si", "2e", 0.3352, 0.8324, 0.171], ["Si", "2e", 0.3401, 0.328, 0.1699], ["Si", "2e", 0.3401, 0.9986, 0.6619]], "relaxed_in": "r²SCAN", "starting_structure": "a calculated one from the Materials Project"}, "ground_state": {"method": "r²SCAN", "program": "our DFT code", "energy_above_hull_meV_per_atom": 71, "magnetic_order": "antiferromagnetic"}, "notes_on_the_results": {"notes": ["Within 1.5 eV of the Fermi level the density of states, per eV and atom and averaged over about 0.1 eV, is highest (0.66) at −1.45 eV. Within 1.5 eV of the Fermi level it is lowest (0.28) at +1.05 eV."]}, "run_times": {"this_property": ["Our DFT code, r²SCAN single point with density of states (36 atoms, 8×8×8 k-mesh, 15×15×15 k-mesh for the density of states, spin-polarised): 25 min on 16 vCPUs (AMD EPYC)."]}}